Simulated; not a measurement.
{"formula": "W2O3(PO4)2", "space_group": "Pnma", "property": "point defect", "of": {"defect": "N on O's site", "site": ["O", "4c", 0.4881, 0.25, 0.1097]}, "method": {"name": "r²SCAN supercell at one k-point, searched from several starting structures in PBEsol, relaxed in VASP, given its energies by single points in our DFT code, corrected for its size, and set against HSE06's band edges", "program": "VASP 6.6.1 for the supercells' structures, with our DFT code for their energies, our DFT code for the band edges and the permittivity, and pydefect 0.10.1 for the correction", "known_error": "Twenty-four acceptors' levels were 0.26 eV from measured ones on average, and mostly too deep; formation energies were 0.5 eV off for Schottky and Frenkel pairs, nearly all in halides, and a like calculation of neutral oxygen vacancies was 0.8 eV off. All those tests but the oxygen vacancies' had VASP's energies for the supercells, and not our DFT code's. The cells weren't relaxed again in our DFT code, which would usually change the energies only slightly. A capture's relaxation and emission peak are more sensitive to that."}, "notes": ["The remaining notes are on the crystal's structure and ground state.", "The gap in r²SCAN is typically 20 to 30% too narrow, by our tests."], "caution": "Some of these results are doubtful; see the notes after them.", "values": {"host_band_gap_eV": 3.96, "stable_charges": [3, 2, 1, -1], "further_charges_may_be_stable": true, "transition_levels": [{"charges": "+3/+2", "above_valence_band_eV": null, "below_conduction_band_eV": null}, {"charges": "+2/+1", "above_valence_band_eV": 2.09, "below_conduction_band_eV": 1.87}, {"charges": "+1/-1", "above_valence_band_eV": 2.21, "below_conduction_band_eV": 1.74}], "formation_energy_with_fermi_level_at_valence_band_top_eV": {"+3": null, "+2": -0.34, "+1": null, "0": 4.06, "-1": 6.19}, "formation_energy_with_fermi_level_in_mid_gap_eV": 3.62, "growth_for_these_energies": {"favours_the_defect": "most", "chemical_potentials_from_elements_at_0_K_eV": {"N": -1.03, "O": -2.37}, "in_equilibrium_with": ["N₂ gas at 1000 K and 1 bar", "solid WPO₅ from the Materials Project"]}, "unpaired_electrons": {"+3": null, "+2": 1, "+1": null, "-1": 0}, "capture_of_a_carrier": {"charge_before": -1, "captures": "hole", "zero_phonon_line_eV": 2.12, "relaxation_energy_eV": null, "mean_phonon_energy_meV": null, "huang_rhys_factor": null, "classical_barrier_to_nonradiative_capture_eV": null, "emission_peak_if_radiative_eV": null, "emission_width_at_300_K_eV": null}}, "structure": {"cell": {"a": 15.841, "b": 6.256, "c": 8.019}, "sites": [["W", "4c", 0.0606, 0.25, 0.2356], ["W", "4c", 0.1975, 0.25, 0.597], ["P", "4c", 0.2449, 0.25, 0.003], ["P", "4c", 0.4153, 0.25, 0.5915], ["O", "4c", 0.1043, 0.25, 0.6985], ["O", "4c", 0.1525, 0.25, 0.0399], ["O", "4c", 0.157, 0.25, 0.376], ["O", "4c", 0.2617, 0.25, 0.8148], ["O", "4c", 0.3278, 0.25, 0.5176], ["O", "4c", 0.4813, 0.25, 0.453], ["O", "4c", 0.4881, 0.25, 0.1097], ["O", "8d", 0.0683, 0.5556, 0.206], ["O", "8d", 0.2095, 0.556, 0.5818]], "relaxed_in": "r²SCAN", "starting_structure": "a calculated one from the Materials Project"}, "ground_state": {"method": "r²SCAN", "program": "our DFT code", "energy_above_hull_meV_per_atom": 0, "magnetic_order": "none"}, "notes_on_the_results": {"notes": ["Charges from +3 to −1 were calculated, in a supercell of 120 atoms whose images lie 10.2 Å apart. There, at one mean-value k-point, away from Γ, VASP relaxed 20 defect structures with PBEsol, and then, with r²SCAN, the best at each charge that the defect held. A relaxation stops, often at its first step in the second functional, once it is predicted to gain under 4 meV more in the first or 8 meV in the second, and that gain is counted. One that runs out of steps may have up to 50 meV left. The size correction (after Kumagai and Oba) uses a static permittivity of 11.0 to 12.2 by axis. Of three sites it is on the one that is lowest at a charge of −1, by 0.06 and 0.25 eV in PBEsol. Its other charges were started only there, and on another site its levels may differ. Of the nine sites that O has, only three were calculated.", "Aligned by the mean electrostatic potential, HSE06's valence-band top lies 0.78 eV below r²SCAN's, and its conduction-band bottom 0.39 eV above r²SCAN's, whose gap is 2.79 eV with the supercell's settings. These values leave out spin–orbit coupling, which hardly changes the ground state's gap. Unless it is said below, a deep level stays put while those edges move, so its depth changes by that edge's shift.", "The formation energies and levels are from single points in our DFT code with r²SCAN, at the same k-point, on the structures that VASP relaxed: the perfect cell's and the defect's at charges of +3, +2, +1, 0 and −1. The elements' energies are our DFT code's too, as the chemical potentials are. The structures, the spins, the orbitals that decide which states count and the relaxation that follows a capture are VASP's. So are r²SCAN's own gap and band edges above, and the energy by which the perfect crystal traps a carrier, which therefore compares only roughly with the energies here.", "The level (+1/−1) takes more than one electron at once, but there the charge 0 lies 0.09 eV higher, so near that a negative U isn't shown.", "At a charge of −1, it has 1 W at 1.68 Å, where O had 1 W at 1.69 Å. At a charge of +1, it has 1 O at 1.43 Å and 1 W at 1.81 Å, where O had 1 W at 1.69 Å, and lies 1.0 Å off the site. At a charge of +2, with one unpaired electron and 79% of the atoms' spin on one N and one O, it has 1 O at 1.34 Å, where O had 1 W at 1.69 Å (of which 1 W is now 1.94 Å away), and lies 1.0 Å off the site. At a charge of +3, it has 1 O at 1.24 Å, where O had 1 W at 1.69 Å (of which 1 W is now 2.07 Å away), and lies 1.0 Å off the site.", "At a charge of −1 the defect can capture a hole from the valence-band top, which frees 2.12 eV. The energy that the atoms then give to phonons is uncertain, since before they move the captured carrier may lie partly in a band, so it isn't given, and nor is what follows from it. Any error in HSE06's gap passes into these energies. This capture is at the level (0/−1), 2.12 eV above the valence-band top and 1.83 eV below the conduction-band bottom. That isn't among the levels above, since the state at a charge of 0 misses being stable by 0.09 eV where it comes nearest. In that state, with one unpaired electron and 66% of the atoms' spin on one N, it has 1 W at 1.80 Å, where O had 1 W at 1.69 Å. The hole is taken from its band's edge, though by this method it first traps itself in this crystal, by 0.81 eV, which would lower the zero-phonon line by as much.", "N₂ and O₂ are taken as no richer than at 1000 K and 1 bar, and all else is at 0 K. With the Fermi level near enough to the valence-band top its energy may be below zero, and if so it would form until it had pushed the Fermi level back.", "By this method, the last hole at a charge of +3 is bound hardly more deeply, if at all, than one that traps itself in the perfect crystal, which gains 0.81 eV with its self-interaction avoided. So it may belong or pass to the host, and that charge may not be stable. Only the nearest neighbours are listed, so longer bonds may be left out. In such a compound of W, HSE06's gap may be too wide as well as too narrow, and the levels' depths err with it. The edges' error also passes into the formation energies of charged states, and of those with a shallow or localised carrier.", "At one or more charges, the potentials at the distant atoms, on which the correction for the supercell's size is aligned, disagree among themselves. So that correction is unusually uncertain there, and the values that it's likeliest to spoil aren't given.", "With two or more holes, this defect may have a lower structure than the search found, since the atoms around it can then bond or move in more ways than were tried. So the values that this is likeliest to change aren't given, and the others are for the structures that were found."]}, "run_times": {"this_property": ["Our DFT code, r²SCAN single point, 7 runs: from 30 s (60 atoms, 12 k-points) to 3.3 min (120 atoms, 1 k-point, spin-polarised, charged cell) on 4 vCPUs, summing to 12 min.", "Our DFT code, HSE06 single point with band energies (60 atoms, 8 k-points, bands at 2 k-points): 3.2 min on 32 vCPUs (AMD EPYC).", "Our DFT code, r²SCAN single point with band energies (60 atoms, 30 k-points, bands at 4 k-points): 20 s on 16 vCPUs (AMD EPYC).", "Our DFT code, r²SCAN DFPT Γ-point phonons, permittivity and Born charges with their ground state (60 atoms, 12 k-points, further k-points of its own for the field's response): 6.3 min on 16 vCPUs (AMD EPYC).", "pydefect, finite-size charge corrections, 22 runs: 2 to 4 s each on 4 vCPUs (AMD EPYC), summing to 59 s.", "Its runs, timed or not, include those on the perfect crystal, and any on an element, but not those behind its hull of competing phases."]}}